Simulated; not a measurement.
{"formula": "KPbPmBr6", "space_group": "P-31c", "property": "refractive index and optical absorption", "method": {"name": "r²SCAN+rVV10 by independent particles, moved to HSE06's gap, without excitons, local fields, phonons or spin–orbit coupling", "program": "our DFT code", "known_error": "We have no test with 4f electrons held in the core, and in our tests on 54 other crystals with direct gaps over 1.2 eV, it missed the refractive index measured below the gap by 3% on average."}, "notes": ["If p, d or f levels of Pb form a band edge, spin–orbit coupling mixes them, which can brighten a weak or forbidden transition, though not one that parity forbids. The 4f electrons of Pm are held in the core, so every transition from or to them is missing, and the real crystal can absorb light below these onsets.", "The onsets share the error of HSE06's gap. In our tests on ten halides of Tl or Pb, HSE06 without spin–orbit coupling missed the measured gap by 0.3 eV on average, either way.", "In our tests on five halides of Tl or Pb, HSE06's gap with the coupling was 0.4 to 1.0 eV narrower than the measured one.", "Coordinates of k are in the reciprocal axes of the conventional cell.", "The remaining notes are on the crystal's structure and ground state.", "Pm is calculated as trivalent, with its 4f electrons held in the core, so their moment and levels are left out. Its PAW file is pslibrary's, regenerated with an added f projector that was set by agreement with VASP.", "The gap in r²SCAN+rVV10 is usually too narrow, but the 4f levels that are left out, above all Pr's and Tb's, can really lie inside a wide gap, and make the real one narrower still.", "With spin–orbit coupling a gap in r²SCAN+rVV10 is usually too narrow, so it needn't be nearer the real one than the gap without.", "The ground state's values with spin–orbit coupling are our DFT code's without it, plus the changes that VASP finds in r²SCAN, since our DFT code can't add it with our PAW files that hold 4f electrons in the core."], "caution": "Some of these results are doubtful; see the notes after them.", "values": {"refractive_index_at_long_wavelengths": 1.88, "electronic_permittivity": 3.53, "refractive_index_at_589_nm": 1.94, "refractive_index_at_589_nm_by_polarisation": {"across c": 1.95, "along c": 1.9}, "birefringence_at_long_wavelengths": 0.045, "birefringence_at_589_nm": 0.054, "abbe_number": 22, "onset_of_direct_absorption_at_1_per_μm_eV": 5.06, "onset_above_band_gap_eV": 0.04, "onset_of_direct_absorption_at_10_per_μm_eV": 5.06, "direct_absorption_at_589_nm_per_μm": 0, "efficiency_of_an_ideal_solar_cell_0.5_μm_thick_by_direct_absorption_percent": 0.0}, "structure": {"cell": {"a": 7.616, "c": 13.434}, "sites": [["K", "2b", 0, 0, 0], ["Pb", "2c", "1/3", "2/3", 0.25], ["Pm", "2d", "2/3", "1/3", 0.25], ["Br", "12i", 0.0146, 0.3695, 0.6268]], "relaxed_in": "r²SCAN+rVV10", "starting_structure": "a calculated one from the Alexandria database"}, "ground_state": {"method": "r²SCAN+rVV10", "program": "our DFT code", "energy_above_hull_meV_per_atom": 50, "magnetic_order_without_4f_moments": "none"}, "notes_on_the_results": {"notes": ["Every transition is moved up by 0.60 eV, which makes the least direct gap 5.06 eV, as in HSE06. The band gap in HSE06 is 5.03 eV, and without phonons nothing is absorbed between the two.", "The transition across r²SCAN+rVV10's least direct gap, at a point near k = (0.43, −0.21, 0.23), is weak: its Kane energy 2|p|²/m is 0.14 eV, as a mean over polarisations (0.20 across c and 0.00 along c). The first transition at that point whose mean Kane energy is 1 eV or more lies 0.07 eV higher. But absorption is strong just above that gap, so the transition across the least direct gap doesn't describe the edge.", "Up to 12 eV, the mean ε₂, smoothed by 0.1 eV, has peaks of 5.1 at 5.2 eV, 7.4 at 6.4 eV and 4.2 at 8.1 eV.", "Spin–orbit coupling, which is left out, narrows the least direct gap by an estimated 0.69 eV, and may move the onsets by as much.", "The remaining notes are on the crystal's structure and ground state.", "The ground state's band edges weren't searched for again with spin–orbit coupling, so its gap with that may be too wide."]}, "run_times": {"this_property": ["Our DFT code, HSE06 single point with band energies (18 atoms, 12 k-points, bands at 5 k-points): 3.2 min on 16 vCPUs (Intel Xeon).", "Our DFT code, r²SCAN+rVV10 single point with independent-particle optics (18 atoms, 48 k-points, 200 bands, k·p interpolation between the k-points): 2.8 min on 4 vCPUs (Intel Xeon).", "Our DFT code, r²SCAN+rVV10 single point with independent-particle optics (18 atoms, 48 k-points, 1 k-point for the optics, 63 empty bands): 78 s on 4 vCPUs (Intel Xeon).", "Together these used 68 vCPU-minutes."]}}